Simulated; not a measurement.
{"conductor": "Rh (fcc)", "boundary": "Σ5 (210)[001] symmetric tilt boundary", "disorientation_deg": 36.9, "guest": "Ta", "series": ["The resistance that guests add to the Σ5 (210)[001] symmetric tilt boundary of Rh (fcc)", "The resistance that Ta adds to conductors' grain boundaries"], "method": "Landauer transmission at zero bias between two semi-infinite perfect crystals, from plane-wave PAW DFT in our DFT code, in r²SCAN, PBEsol and LAK (the meta-GGA of Lebeda, Aschebrock and Kümmel), all on one structure. The junction's potential comes from a slab of 59 atoms, with about 15 Å or more of each crystal, k-points that span 38 Å or more, a Gaussian smearing of 0.1 eV and no search for lower electronic states. Each crystal's potential comes from a bulk run of its own. The plane waves fade out smoothly around 450 eV in r²SCAN, 360 eV in PBEsol and 570 eV in LAK. The conductance per area, G, is averaged over the electrons' energies at 300 K, with the atoms at rest, and is summed over 745 inequivalent k-points in r²SCAN, which the program refined. With G₁ and G₂ the perfect crystals' ballistic conductances, the specific resistance is 1/G − (1/G₁ + 1/G₂)/2, a formula that takes the arriving electrons' directions to be randomised. 1 fΩ m² is 10⁻¹⁵ Ω m². Those sizes and methods are of the cell with 6.19 guests per nm². The clean boundary has the same cutoffs, in its own repeat.", "structure_found_by": "The clean boundary is flat, ordered and at 0 K. 1,798 trials on interatomic potentials, ranked by the learned potential PET-MAD, proposed its forms. r²SCAN relaxed the best in a periodic bicrystal, whose boundaries are about 13 Å apart, and this is the lowest that ended soundly, or the simplest that ties with it. It was then set between two perfect crystals at r²SCAN's lattice, which were held at the offset of that bicrystal's grains, and r²SCAN relaxed the 20 Å between them again, in a slab with about 7 Å or more of each. At 1.24 guests per nm², a learned potential proposed the guest's sites, r²SCAN relaxed 6 of them, and the lowest sound one was taken. Each denser cell starts from that site in a smaller repeat, with no new search, so it needn't be the lowest form at its coverage, and whether it would form wasn't calculated. Every cell was relaxed as a bicrystal with guests at one of its two boundaries, whose grains could part and slide, and then between perfect crystals as the clean one was. The guests are an ordered array, and not a random one. The dilute guest had no moment over 0.1 μB, so no cell has spin.", "tests": "On 15 ordered grain boundaries in 11 conductors, 25 Å of each crystal in the slab changed the resistance by at most 0.5%. Relaxing a region about 10 Å thicker around each of those boundaries changed its resistance by at most 2%. As a second code, SIESTA with TBtrans repeated 200 of our smaller ordered boundaries in PBEsol, on the same structures and by the same formula. Of those, 95 had a guest, and 183 were drawn at random. It gave no result on 2 more. Our DFT code's whole resistance differed from SIESTA's by a median 1.3%, and by at most 20%. In seven null tests, in which the guest was the host's own atom in a shaken supercell, the resistance came within 1.5% of the clean boundary's, and our margin for a real change is twice that. Without the refined run, what the guests add in the main method moved by a median 0.2% of the clean boundary's resistance, and by at most 3%, in 51 cells of 19 cases. A null test at copper's coherent twin was then 3.6% off, so without that run the margin is 7% at a boundary that reflects under a tenth.", "lab_check": "We found no usable measurement of what a known amount of an impurity adds to a boundary's resistance. On elemental metals' clean boundaries this method missed its lab check, as in earlier studies, since real polycrystals resisted up to several times as much.", "the_dilute_site": {"about": "In r²SCAN, PBEsol and RPBE, on r²SCAN's structures, scaled to each method's lattice, at a fixed length and at 0 K. A negative energy favours the boundary over the guest's lowest site in the bulk. In 20 tests, twice the area moved such an energy by about 0.04 eV on average (3 to 6% of the mean size), and by 0.2 eV at most. The lab check above isn't of these energies.", "sort": "in place of Rh", "distance_from_the_boundary's_plane_A": 2.69, "segregation_energy_eV": {"r²SCAN": -0.1, "PBEsol": -0.12, "RPBE": -0.09}}, "by_coverage": [{"guests_per_nm2": 1.24, "guests'_spacing_along_their_rows_and_between_those_A": [8.5, 9.5], "doubts": ["Some of these results are doubtful; see the notes after them."], "results": {"r²SCAN": {"specific_resistance_fOhm_m2": 0.368, "conductance_per_fOhm_m2": 1.262, "perfect_crystal's_ballistic_conductance_per_fOhm_m2": 2.36, "percent_of_channels_reflected": 46.5, "program's_estimate_of_the_k_sum's_error_in_the_conductance_percent": 0.8}, "PBEsol": {"specific_resistance_fOhm_m2": 0.376, "conductance_per_fOhm_m2": 1.246, "perfect_crystal's_ballistic_conductance_per_fOhm_m2": 2.34, "percent_of_channels_reflected": 46.8, "program's_estimate_of_the_k_sum's_error_in_the_conductance_percent": 0.7}, "LAK": {"specific_resistance_fOhm_m2": 0.362, "conductance_per_fOhm_m2": 1.278, "perfect_crystal's_ballistic_conductance_per_fOhm_m2": 2.37, "percent_of_channels_reflected": 46.2, "program's_estimate_of_the_k_sum's_error_in_the_conductance_percent": 0.8}}, "clean_boundary's_specific_resistance_fOhm_m2": {"r²SCAN": 0.309, "PBEsol": 0.317, "LAK": 0.302}, "added_resistance_fOhm_m2": {"r²SCAN": 0.06, "PBEsol": 0.058, "LAK": 0.06}, "added_as_percent_of_the_clean": {"r²SCAN": 19, "PBEsol": 18, "LAK": 20}, "agreement": "All 3 methods with a value have it raise the resistance, by 18% to 20%.", "in_r²SCAN": {"guest's_neighbours_within_1.25_times_its_shortest_bonds_A": {"Rh": [2.6, 2.6, 2.67, 2.67, 2.69, 2.71, 2.73, 2.73, 2.73, 2.73, 2.76, 2.82]}, "widening_over_the_clean_boundary_A": 0.02, "grains'_slide_from_the_start_A": 0.05, "largest_change_in_a_distance_under_3.5_A_from_the_start_A": 0.06, "guest's_Bader_charge_e": 1.62}, "notes_on_the_results": {"doubts": ["In r²SCAN and PBEsol and LAK this cell or the clean one lacks the second, refined self-consistent run, so their difference is less sure.", "In the transmission's longer slab r²SCAN leaves a force of 0.11 eV/Å on a relaxed atom."]}}, {"guests_per_nm2": 3.1, "guests'_spacing_along_their_rows_and_between_those_A": [4.7, 6.9], "doubts": ["Some of these results are doubtful; see the notes after them."], "results": {"r²SCAN": {"specific_resistance_fOhm_m2": 0.478, "conductance_per_fOhm_m2": 1.108, "perfect_crystal's_ballistic_conductance_per_fOhm_m2": 2.36, "percent_of_channels_reflected": 53.0, "program's_estimate_of_the_k_sum's_error_in_the_conductance_percent": 0.8}, "PBEsol": {"specific_resistance_fOhm_m2": 0.483, "conductance_per_fOhm_m2": 1.099, "perfect_crystal's_ballistic_conductance_per_fOhm_m2": 2.34, "percent_of_channels_reflected": 53.1, "program's_estimate_of_the_k_sum's_error_in_the_conductance_percent": 0.8}, "LAK": {"specific_resistance_fOhm_m2": 0.472, "conductance_per_fOhm_m2": 1.119, "perfect_crystal's_ballistic_conductance_per_fOhm_m2": 2.37, "percent_of_channels_reflected": 52.8, "program's_estimate_of_the_k_sum's_error_in_the_conductance_percent": 0.8}}, "clean_boundary's_specific_resistance_fOhm_m2": {"r²SCAN": 0.309, "PBEsol": 0.317, "LAK": 0.302}, "added_resistance_fOhm_m2": {"r²SCAN": 0.169, "PBEsol": 0.166, "LAK": 0.17}, "added_as_percent_of_the_clean": {"r²SCAN": 55, "PBEsol": 52, "LAK": 57}, "agreement": "All 3 methods with a value have it raise the resistance, by 52% to 57%.", "in_r²SCAN": {"guest's_neighbours_within_1.25_times_its_shortest_bonds_A": {"Rh": [2.59, 2.61, 2.65, 2.69, 2.69, 2.71, 2.73, 2.73, 2.75, 2.75, 2.76, 2.84]}, "widening_over_the_clean_boundary_A": 0.06, "grains'_slide_from_the_start_A": 0.02, "largest_change_in_a_distance_under_3.5_A_from_the_start_A": 0.08, "guest's_Bader_charge_e": 1.6}, "notes_on_the_results": {"doubts": ["In r²SCAN and PBEsol and LAK this cell or the clean one lacks the second, refined self-consistent run, so their difference is less sure.", "In the transmission's longer slab r²SCAN leaves a force of 0.12 eV/Å on a relaxed atom."]}}, {"guests_per_nm2": 6.19, "guests'_spacing_along_their_rows_and_between_those_A": [3.8, 4.3], "doubts": ["Some of these results are doubtful; see the notes after them."], "results": {"r²SCAN": {"specific_resistance_fOhm_m2": 0.826, "conductance_per_fOhm_m2": 0.7997, "perfect_crystal's_ballistic_conductance_per_fOhm_m2": 2.36, "percent_of_channels_reflected": 66.1, "program's_estimate_of_the_k_sum's_error_in_the_conductance_percent": 0.8}, "PBEsol": {"specific_resistance_fOhm_m2": 0.805, "conductance_per_fOhm_m2": 0.8118, "perfect_crystal's_ballistic_conductance_per_fOhm_m2": 2.34, "percent_of_channels_reflected": 65.3, "program's_estimate_of_the_k_sum's_error_in_the_conductance_percent": 0.8}, "LAK": {"specific_resistance_fOhm_m2": 0.858, "conductance_per_fOhm_m2": 0.7818, "perfect_crystal's_ballistic_conductance_per_fOhm_m2": 2.37, "percent_of_channels_reflected": 67.1, "program's_estimate_of_the_k_sum's_error_in_the_conductance_percent": 0.8}}, "clean_boundary's_specific_resistance_fOhm_m2": {"r²SCAN": 0.309, "PBEsol": 0.317, "LAK": 0.302}, "added_resistance_fOhm_m2": {"r²SCAN": 0.517, "PBEsol": 0.487, "LAK": 0.556}, "added_as_percent_of_the_clean": {"r²SCAN": 168, "PBEsol": 154, "LAK": 184}, "agreement": "All 3 methods with a value have it raise the resistance, by 154% to 184%.", "in_r²SCAN": {"guest's_neighbours_within_1.25_times_its_shortest_bonds_A": {"Rh": [2.6, 2.6, 2.67, 2.67, 2.7, 2.74, 2.74, 2.74, 2.74, 2.75, 2.76, 2.85]}, "widening_over_the_clean_boundary_A": 0.11, "grains'_slide_from_the_start_A": 0.15, "largest_change_in_a_distance_under_3.5_A_from_the_start_A": 0.11, "guest's_Bader_charge_e": 1.59}, "notes_on_the_results": {"doubts": ["In r²SCAN and PBEsol and LAK this cell or the clean one lacks the second, refined self-consistent run, so their difference is less sure.", "In the transmission's longer slab r²SCAN leaves a force of 0.12 eV/Å on a relaxed atom."]}}], "the_boundary": {"about": "In r²SCAN, for the clean boundary in the periodic bicrystal. A bond joins atoms within 3.24 Å. An atom is disturbed if its neighbours lie, as a root mean square, over a tenth of the shortest bond from their places in either grain.", "lattice_constants_A": [3.801, 3.801, 3.801], "energy_J_m2": 1.457, "excess_volume_A3_per_A2": 0.38, "repeat's_area_A2": 16.1, "the_boundary's_plane_is": "no mirror or glide plane", "disturbed_atoms_per_nm2": 31.0, "net_bonds_missing_per_nm2": 18.6, "shortest_distances_A": {"bicrystal": {"Rh–Rh": 2.37}, "bulk": {"Rh–Rh": 2.69}}}, "structure_at_6.19_guests_per_nm2": {"guest's_place_among_the_atoms_between_counted_from_0": 8, "repeat_in_the_plane_A": [[3.8006, 0.0, 0.0], [-1.9003, 4.2492, 0.0]], "lower_crystal": {"fills_the_heights_below_A": 3.121, "vectors_A": [[-3.8006, 0.0, 0.0], [-1.9003, -4.2492, 0.0], [-1.9003, -1.6997, 0.8498]], "atoms_A": [["Rh", 0.949, 3.334, 6.945]]}, "atoms_between_A": [["Rh", 0.949, 1.646, 3.541], ["Rh", 0.949, 4.192, 4.392], ["Rh", -0.952, 2.494, 5.238], ["Rh", 0.948, 0.785, 6.108], ["Rh", 0.948, 3.319, 6.911], ["Rh", 2.849, 1.633, 7.831], ["Rh", -0.952, 4.197, 8.663], ["Rh", 0.948, 2.517, 9.495], ["Ta", 2.849, 0.794, 10.452], ["Rh", -0.952, 3.402, 11.345], ["Rh", 0.948, 1.674, 11.989], ["Rh", 2.848, -0.008, 13.185], ["Rh", 0.947, 1.696, 14.386], ["Rh", -0.953, 3.411, 15.01], ["Rh", 2.847, 0.866, 15.908], ["Rh", 0.947, 2.604, 16.815], ["Rh", 0.947, 0.035, 17.606], ["Rh", 2.847, 1.731, 18.473], ["Rh", 0.947, 3.434, 19.349], ["Rh", 0.947, 0.882, 20.165], ["Rh", -0.953, 2.58, 21.026], ["Rh", 2.847, 0.035, 21.875], ["Rh", 0.947, 1.739, 22.722]], "upper_crystal": {"fills_the_heights_above_A": 23.147, "vectors_A": [[3.8006, 0.0, 0.0], [1.9003, 4.2492, 0.0], [1.9003, 1.6997, 0.8498]], "atoms_A": [["Rh", 0.947, 0.883, 20.173]]}}, "run_times": ["r²SCAN relaxation between two leads, in our DFT code, 2 runs (39 atoms): 35 to 125 s each on 16 vCPUs (AMD EPYC, Intel Xeon).", "r²SCAN relaxation of a bicrystal and its third vector, in our DFT code (150 atoms): 1,090 s on 32 vCPUs (Intel Xeon).", "r²SCAN relaxation of a bicrystal and its third vector, in our DFT code (150 atoms): 17 s on one H200.", "r²SCAN relaxation between two leads, in our DFT code (195 atoms): 27 s on one H100.", "r²SCAN transmission in our DFT code, 2 runs (118 to 295 atoms): 79 to 292 s each on one H100.", "PBEsol transmission in our DFT code, 2 runs (118 to 295 atoms): 80 to 265 s each on one H100.", "LAK transmission in our DFT code, 2 runs (118 to 295 atoms): 104 to 377 s each on one H100.", "r²SCAN transmission in our DFT code, 2 runs (59 atoms): 372 to 730 s each on 16 vCPUs (AMD EPYC).", "PBEsol transmission in our DFT code, 2 runs (59 atoms): 280 to 433 s each on 16 vCPUs (AMD EPYC).", "LAK transmission in our DFT code, 2 runs (59 atoms): 400 to 1,223 s each on 16 vCPUs (AMD EPYC, Intel Xeon).", "r²SCAN relaxation of a bicrystal and its third vector, in our DFT code, 4 runs (30 to 60 atoms): 33 to 123 s each on 16 vCPUs (AMD EPYC).", "r²SCAN relaxation between two leads, in our DFT code (78 atoms): 590 s on 32 vCPUs (Intel Xeon)."]}